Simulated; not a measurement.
{"formula": "NiRh4Ir7", "space_group": "P-1", "property": "electric field gradients and quadrupole couplings", "method": {"name": "r²SCAN", "program": "our DFT code", "known_error": "These runs use our DFT code's usual PAW data, as the ground state did."}, "notes": ["The gradients are for atoms at rest. Vzz is the tensor's principal value of largest size. A coupling is the size of eQVzz/h, for the isotope's tabulated quadrupole moment Q (Stone, IAEA, INDC(NDS)-0833, 2021). A site's number counts its element's sites in the structure's order.", "Spin–orbit coupling is left out, which can move the gradients at and beside Ir. In our tests it moved some heavy elements' by next to nothing, and Bi's in Bi₂Se₃ by over half.", "The gradients are those of the magnetic state, whose order, uneven filling of the orbitals or slight distortion can give a site a gradient or an asymmetry that the structure's symmetry forbids. Where it makes a site's atoms differ, the largest is given. An NQR line leaves out the hyperfine field of that order, which would split it.", "The remaining notes are on the crystal's structure and ground state.", "r²SCAN can give a metal moments that are too large, or that the real one lacks, and can choose the wrong order."], "caution": "Some of these results are doubtful; see the notes after them.", "structure": {"cell": {"a": 4.662, "b": 5.401, "c": 6.771, "alpha": 90.06, "beta": 76.62, "gamma": 89.94}, "sites": [["Ni", "1a", 0, 0, 0], ["Rh", "2i", 0.2235, 0.4994, 0.3292], ["Rh", "2i", 0.2775, 0.2483, 0.6703], ["Ir", "1c", 0, 0.5, 0], ["Ir", "2i", 0.2201, 0.0012, 0.3313], ["Ir", "2i", 0.2748, 0.7546, 0.6705], ["Ir", "2i", 0.4963, 0.7531, 0.9984]], "relaxed_in": "r²SCAN", "starting_structure": "a calculated one from the Alexandria database"}, "values": {"sites": {"Ni": {"Vzz_1e21_V_per_m2": -1.03, "asymmetry": 0.21, "isotope": "61Ni", "quadrupole_coupling_size_MHz": 4.05, "highest_NQR_line_MHz": 2.04}, "Rh1": {"Vzz_1e21_V_per_m2": -0.26, "asymmetry": 0.37}, "Rh2": {"Vzz_1e21_V_per_m2": -1.27, "asymmetry": 0.54}, "Ir1": {"Vzz_1e21_V_per_m2": 8.7, "asymmetry": 0.27, "Vzz_axis": "towards a neighbouring Rh", "isotope": "191Ir", "quadrupole_coupling_size_MHz": 172, "highest_NQR_line_MHz": 86.9}, "Ir2": {"Vzz_1e21_V_per_m2": -1.81, "asymmetry": 0.63, "Vzz_axis": "at 68° to its shortest bond (to Ir)", "isotope": "191Ir", "quadrupole_coupling_size_MHz": 35.8, "highest_NQR_line_MHz": 19.1}, "Ir3": {"Vzz_1e21_V_per_m2": -2.8, "asymmetry": 0.21, "Vzz_axis": "at 35° to its shortest bond (to Ni)", "isotope": "191Ir", "quadrupole_coupling_size_MHz": 55.3, "highest_NQR_line_MHz": 27.8}, "Ir4": {"Vzz_1e21_V_per_m2": 2.53, "asymmetry": 0.71, "Vzz_axis": "at 63° to its shortest bond (to Ir)", "isotope": "191Ir", "quadrupole_coupling_size_MHz": 50.0, "highest_NQR_line_MHz": 27.0}}}, "ground_state": {"method": "r²SCAN", "program": "our DFT code", "energy_above_hull_meV_per_atom": 51, "magnetic_order": "ferromagnetic"}, "notes_on_the_results": {"notes": ["At Ir2, a coarser mesh of k-points changes the gradient by 7%.", "At Ir3, a coarser mesh of k-points changes the gradient by 5%.", "By Löwdin's projections in our DFT code, Ir1's d orbitals hold 7.82 electrons, and dxy + dx²−y² − (dxz + dyz)/2 − dz² is +0.14, with z along the axis of Vzz; Ir3's d orbitals hold 7.85 electrons, and dxy + dx²−y² − (dxz + dyz)/2 − dz² is −0.05, with z along the axis of Vzz; Ir4's d orbitals hold 7.85 electrons, and dxy + dx²−y² − (dxz + dyz)/2 − dz² is +0.06, with z along the axis of Vzz. These counts move charge from anions to cations, so they compare only between sites with like neighbours, and to about 0.03 electron. A positive imbalance makes Vzz more positive, but uneven p orbitals, which aren't counted, often outweigh it.", "The gradient at Ir1, Ir2, Ir3 and Ir4 is less sure than the known error says.", "The gradient at Ni is less sure than the known error says. In our repeats of gradients over 0.3 × 10²¹ V/m² that passed our other checks, our DFT code's and VASP's sizes differed by over a quarter at 17 of 48 sites of Ni, against 4% of the sites of most other elements.", "At Ni, Rh1 and Rh2, a coarser mesh of k-points may change the gradient by up to a quarter, or by 0.04 × 10²¹ V/m² where it is small."]}, "run_times": {"this_property": ["Our DFT code, r²SCAN single point with electric field gradients (12 atoms, 1,120 k-points, spin-polarised): 6.1 min on 16 vCPUs (Intel Xeon).", "Our DFT code, r²SCAN single point with electric field gradients on a coarser k-mesh as a check (12 atoms, 528 k-points, spin-polarised): 2.7 min on 16 vCPUs (Intel Xeon).", "Our DFT code, r²SCAN single point (12 atoms, 576 k-points, spin-polarised): 3.0 min on 16 vCPUs (AMD EPYC).", "Together these used 3.1 vCPU-hours."]}}